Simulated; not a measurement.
{"series": "Core levels after adsorption of compounds of Ga on amorphous InGaZnO₄ with 6.9 OH per nm²", "what_changes": "the ligands", "about": "These values are gathered from the members' own records, and the series may have further members that aren't given here. A pair of members is compared in the methods that have both. The methods disagree on it if two put it in opposite orders, each by more than any stated margin, and it's otherwise too close to tell if one is within that margin. Signs are counted likewise. A percentage is null where the mean size is within the margin. Agreement between methods doesn't show that they're right.", "quantities": [{"quantity": "Ga 2p3/2 binding energy from the clean face's vacuum level, in eV", "methods_and_checks": ["Plane-wave PAW DFT in VASP 6.6.1, as the difference of total energies with and without a core hole, corrected on a surface for the hole's periodic images. Each functional takes the same structure, which r²SCAN+rVV10 in our DFT code relaxed, mostly from a learned potential's proposal. Each element's binding energies are tied to one measured line, so the functionals' agreement on their size shows little, and it's their changes between members that test them. The runs have a frozen core, and on our test molecules r²SCAN's 2p shifts of Al, Si, P and S were on average 6 to 7% larger than all-electron PySCF's, by up to 0.6 eV, and some metals' were off by as large a share or more. A small shift whose initial- and final-state parts nearly cancel can be off by a larger one. A member with unlike atoms of an element gives the sort that its note names. Unless the quantity names an element, that atom can be of another element from one member to the next, as the one that binds comes first. Outside metals each face has its own zero, its vacuum level, so a change of binding energy between faces includes that of their potentials, and spectra wouldn't show it as it stands. Members can differ in their site and coverage, and their own records have the known errors."], "members": [{"member": "GaCl3", "note": "2p3/2 of Ga in GaCl3, bonded to 3 Cl, and to O of the surface; its sort is unchecked against measurements", "r²SCAN": 1123.71, "HSE06": 1123.85, "PBEsol": 1123.39}, {"member": "GaMe3", "note": "2p3/2 of Ga in GaMe3, bonded to 3 C, and to O of the surface; its sort is unchecked against measurements", "r²SCAN": 1121.06, "HSE06": 1121.1, "PBEsol": 1120.92}, {"member": "GaEt3", "note": "2p3/2 of Ga in GaEt3, bonded to 3 C, and to O of the surface; its sort is unchecked against measurements", "r²SCAN": 1120.81, "HSE06": 1120.85, "PBEsol": 1120.64}, {"member": "Ga(NMe2)3", "note": "2p3/2 of Ga in Ga(NMe2)3, bonded to 3 N, and to O of the surface; its sort is unchecked against measurements", "r²SCAN": 1121.98, "HSE06": 1122.07, "PBEsol": 1121.83}], "agreement": {"margin": 0.1, "all methods": {"on_each_member's_sign": {"agree": 4, "disagree": 0}, "on_each_pair's_order": {"agree": 6, "disagree": 0}}, "HSE06 against r²SCAN": {"on_each_member's_sign": {"agree": 4, "disagree": 0}, "on_each_pair's_order": {"agree": 6, "disagree": 0}, "mean_difference": 0.0775, "mean_absolute_difference_as_percent_of_the_mean_size": 0.0, "mean_absolute_difference_in_changes_between_members_as_percent_of_their_mean_size": 3.6}, "PBEsol against r²SCAN": {"on_each_member's_sign": {"agree": 4, "disagree": 0}, "on_each_pair's_order": {"agree": 6, "disagree": 0}, "mean_difference": -0.195, "mean_absolute_difference_as_percent_of_the_mean_size": 0.0, "mean_absolute_difference_in_changes_between_members_as_percent_of_their_mean_size": 5.8}}}, {"quantity": "shift from the substrate's own line, of a surface atom that the species has changed, in eV", "methods_and_checks": ["Plane-wave PAW DFT in VASP 6.6.1, as the difference of total energies with and without a core hole, corrected on a surface for the hole's periodic images. Each functional takes the same structure, which r²SCAN+rVV10 in our DFT code relaxed, mostly from a learned potential's proposal. Each element's binding energies are tied to one measured line, so the functionals' agreement on their size shows little, and it's their changes between members that test them. The runs have a frozen core, and on our test molecules r²SCAN's 2p shifts of Al, Si, P and S were on average 6 to 7% larger than all-electron PySCF's, by up to 0.6 eV, and some metals' were off by as large a share or more. A small shift whose initial- and final-state parts nearly cancel can be off by a larger one. A member with unlike atoms of an element gives the sort that its note names. Unless the quantity names an element, that atom can be of another element from one member to the next, as the one that binds comes first. Outside metals each face has its own zero, its vacuum level, so a change of binding energy between faces includes that of their potentials, and spectra wouldn't show it as it stands. Members can differ in their site and coverage, and their own records have the known errors."], "members": [{"member": "GaCl3", "note": "1s of surface O bonded to H and Ga, and to Ga of the species; its sort is unchecked against measurements", "r²SCAN": 3.07, "HSE06": 3.14, "PBEsol": 2.88}, {"member": "GaMe3", "note": "1s of surface O bonded to H and Ga, and to Ga of the species; its sort is unchecked against measurements", "r²SCAN": 2.25, "HSE06": 2.29, "PBEsol": 2.11}, {"member": "GaEt3", "note": "1s of surface O bonded to H and Ga, and to Ga of the species; its sort is unchecked against measurements", "r²SCAN": 2.13, "HSE06": 2.16, "PBEsol": 1.97}, {"member": "Ga(NMe2)3", "note": "1s of surface O bonded to Zn and Ga, and to Ga of the species; its sort is unchecked against measurements", "r²SCAN": 0.52, "HSE06": 0.49, "PBEsol": 0.57}], "agreement": {"margin": 0.1, "all methods": {"on_each_member's_sign": {"agree": 4, "disagree": 0}, "on_each_pair's_order": {"agree": 6, "disagree": 0}}, "HSE06 against r²SCAN": {"on_each_member's_sign": {"agree": 4, "disagree": 0}, "on_each_pair's_order": {"agree": 6, "disagree": 0}, "mean_difference": 0.0275, "mean_absolute_difference_as_percent_of_the_mean_size": 2.1, "mean_absolute_difference_in_changes_between_members_as_percent_of_their_mean_size": 4.0}, "PBEsol against r²SCAN": {"on_each_member's_sign": {"agree": 4, "disagree": 0}, "on_each_pair's_order": {"agree": 6, "disagree": 0}, "mean_difference": -0.11, "mean_absolute_difference_as_percent_of_the_mean_size": 6.8, "mean_absolute_difference_in_changes_between_members_as_percent_of_their_mean_size": 9.5}}}, {"quantity": "shift of the named atom's line from the free molecule's, in eV", "methods_and_checks": ["Plane-wave PAW DFT in VASP 6.6.1, as the difference of total energies with and without a core hole, corrected on a surface for the hole's periodic images. Each functional takes the same structure, which r²SCAN+rVV10 in our DFT code relaxed, mostly from a learned potential's proposal. Each element's binding energies are tied to one measured line, so the functionals' agreement on their size shows little, and it's their changes between members that test them. The runs have a frozen core, and on our test molecules r²SCAN's 2p shifts of Al, Si, P and S were on average 6 to 7% larger than all-electron PySCF's, by up to 0.6 eV, and some metals' were off by as large a share or more. A small shift whose initial- and final-state parts nearly cancel can be off by a larger one. A member with unlike atoms of an element gives the sort that its note names. Unless the quantity names an element, that atom can be of another element from one member to the next, as the one that binds comes first. Outside metals each face has its own zero, its vacuum level, so a change of binding energy between faces includes that of their potentials, and spectra wouldn't show it as it stands. Members can differ in their site and coverage, and their own records have the known errors."], "members": [{"member": "GaMe3", "note": "2p3/2 of Ga in GaMe3, bonded to 3 C, and to O of the surface; counted from free GaMe3's Ga bonded to 3 C; its sort is unchecked against measurements", "r²SCAN": -2.09, "HSE06": -2.06, "PBEsol": -2.15}, {"member": "GaEt3", "note": "2p3/2 of Ga in GaEt3, bonded to 3 C, and to O of the surface; counted from free GaEt3's Ga bonded to 3 C; its sort is unchecked against measurements", "r²SCAN": -1.96, "HSE06": -1.92, "PBEsol": -2.03}, {"member": "Ga(NMe2)3", "note": "2p3/2 of Ga in Ga(NMe2)3, bonded to 3 N, and to O of the surface; counted from free Ga(NMe2)3's Ga bonded to 3 N; its sort is unchecked against measurements", "r²SCAN": -0.63, "HSE06": -0.64, "PBEsol": -0.65}], "agreement": {"margin": 0.1, "all methods": {"on_each_member's_sign": {"agree": 3, "disagree": 0}, "on_each_pair's_order": {"agree": 3, "disagree": 0}}, "HSE06 against r²SCAN": {"on_each_member's_sign": {"agree": 3, "disagree": 0}, "on_each_pair's_order": {"agree": 3, "disagree": 0}, "mean_difference": 0.02, "mean_absolute_difference_as_percent_of_the_mean_size": 1.7, "mean_absolute_difference_in_changes_between_members_as_percent_of_their_mean_size": 3.4}, "PBEsol against r²SCAN": {"on_each_member's_sign": {"agree": 3, "disagree": 0}, "on_each_pair's_order": {"agree": 3, "disagree": 0}, "mean_difference": -0.05, "mean_absolute_difference_as_percent_of_the_mean_size": 3.2, "mean_absolute_difference_in_changes_between_members_as_percent_of_their_mean_size": 3.4}}}, {"quantity": "C 1s binding energy from the clean face's vacuum level, in eV", "methods_and_checks": ["Plane-wave PAW DFT in VASP 6.6.1, as the difference of total energies with and without a core hole, corrected on a surface for the hole's periodic images. Each functional takes the same structure, which r²SCAN+rVV10 in our DFT code relaxed, mostly from a learned potential's proposal. Each element's binding energies are tied to one measured line, so the functionals' agreement on their size shows little, and it's their changes between members that test them. The runs have a frozen core, and on our test molecules r²SCAN's 2p shifts of Al, Si, P and S were on average 6 to 7% larger than all-electron PySCF's, by up to 0.6 eV, and some metals' were off by as large a share or more. A small shift whose initial- and final-state parts nearly cancel can be off by a larger one. A member with unlike atoms of an element gives the sort that its note names. Unless the quantity names an element, that atom can be of another element from one member to the next, as the one that binds comes first. Outside metals each face has its own zero, its vacuum level, so a change of binding energy between faces includes that of their potentials, and spectra wouldn't show it as it stands. Members can differ in their site and coverage, and their own records have the known errors."], "members": [{"member": "GaMe3", "note": "1s of C in GaMe3, bonded to 3 H and Ga; its sort is unchecked against measurements", "r²SCAN": 288.22, "HSE06": 288.29, "PBEsol": 288.26}, {"member": "GaEt3", "note": "1s of C in GaEt3, bonded to 2 H, C and Ga; its sort is unchecked against measurements", "r²SCAN": 288.15, "HSE06": 288.22, "PBEsol": 288.21}, {"member": "Ga(NMe2)3", "note": "1s of C in Ga(NMe2)3, bonded to 3 H and N; its sort is unchecked against measurements", "r²SCAN": 290.68, "HSE06": 290.72, "PBEsol": 290.63}], "agreement": {"margin": 0.1, "all methods": {"on_each_member's_sign": {"agree": 3, "disagree": 0}, "on_each_pair's_order": {"agree": 2, "disagree": 0, "too_close_to_tell": 1}}, "HSE06 against r²SCAN": {"on_each_member's_sign": {"agree": 3, "disagree": 0}, "on_each_pair's_order": {"agree": 2, "disagree": 0, "too_close_to_tell": 1}, "mean_difference": 0.06, "mean_absolute_difference_as_percent_of_the_mean_size": 0.0, "mean_absolute_difference_in_changes_between_members_as_percent_of_their_mean_size": 1.2}, "PBEsol against r²SCAN": {"on_each_member's_sign": {"agree": 3, "disagree": 0}, "on_each_pair's_order": {"agree": 2, "disagree": 0, "too_close_to_tell": 1}, "mean_difference": 0.0167, "mean_absolute_difference_as_percent_of_the_mean_size": 0.0, "mean_absolute_difference_in_changes_between_members_as_percent_of_their_mean_size": 4.3}}}]}